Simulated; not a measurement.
{"formula": "GeS", "space_group": "P2_1/m", "property": "point defect", "of": {"defect": "P on S's site"}, "method": {"name": "HSE06 supercell at one k-point, with the atoms held where r²SCAN+rVV10 left them after a search in PBEsol, and corrected for its size", "program": "VASP 6.6.1, with our DFT code for the band gap and the permittivities, and pydefect 0.10.1 for the correction"}, "notes": ["Charges from +1 to −1 were calculated, in a supercell of 48 atoms whose images lie 10.6 Å apart. There, at one mean-value k-point, away from Γ, VASP relaxed nine defect structures with PBEsol, and then, with r²SCAN+rVV10, the best at each charge that the defect held. A relaxation stops, often at its first step in the second functional, once it is predicted to gain under 4 meV more in the first or 8 meV in the second, and that gain is counted. One that runs out of steps may have up to 50 meV left. The size correction (after Kumagai and Oba) uses a static permittivity of 10 to 40 by axis.", "Only the nearest neighbours are listed, so longer bonds may be left out.", "A shallow level's depth isn't the hybrid's own, since the model takes its mass and permittivity from the study in r²SCAN."], "caution": "Some of these results are doubtful; see the notes after them.", "values": {"host_band_gap_eV": 0.47, "stable_charges": [0, -1], "transition_levels": [{"charges": "0/-1", "above_valence_band_eV": 0.0, "below_conduction_band_eV": 0.47, "kind": "shallow acceptor"}]}, "structure": {"cell": {"a": 4.495, "b": 3.636, "c": 5.639, "beta": 110.66}, "sites": [["Ge", "2e", 0.2421, 0.25, 0.389], ["S", "2e", 0.1326, 0.25, 0.7771]], "relaxed_in": "r²SCAN+rVV10", "starting_structure": "a calculated one from the Alexandria database"}, "ground_state": {"method": "r²SCAN+rVV10", "program": "our DFT code", "energy_above_hull_meV_per_atom": 50, "magnetic_order": "none"}, "notes_on_the_results": {"notes": ["The perfect crystal gains by a distortion that a defect or a carrier set off in another calculation, so it is probably unstable at 0 K, and these numbers are for the undistorted form.", "VASP then ran HSE06 on two of the defect's structures and on the perfect cell, with the atoms held. Those are the states that were stable in r²SCAN or might become so, and the hybrid hasn't tested any other charge. The valence-band top is the perfect cell's highest level, moved by r²SCAN's step from its k-point to the true top, and the gap of 0.5 eV is HSE06's by our DFT code.", "As the Fermi level rises through the gap, the defect's charge goes from 0 to −1. (0/−1) is shallow: no deeper state of its hole was found, and a hydrogen-like model with a calculated band mass of 0.21 free-electron masses binds it by under 0.01 eV. No positive state was found to be stable in the gap.", "Counting from the valence-band top, the study from r²SCAN+rVV10's energies, in the same gap, has (0/−1) shallow, under 0.01 eV from the valence-band top by a hydrogen-like model.", "At a charge of −1, it has 4 Ge at 2.39 to 2.46 Å, where S had 3 Ge at 2.42 Å, and lies 0.3 Å off the site, and one Ge atom has moved 0.8 Å towards the defect's site.", "The remaining notes are on the crystal's structure and ground state.", "Another structure of this formula, a measured one (COD 2107064) in space group Pnma, whose strongest bonds, judged by their lengths, form layers, lies 30 meV per atom below the crystal.", "In r²SCAN+rVV10, a gap as narrow as this crystal's is often half the real one, or less."], "on_the_method": {"known_error": "Only two deep acceptors' levels were checked, which were 0.06 and 0.13 eV deeper than measured."}}, "run_times": {"this_property": ["Our DFT code, r²SCAN single point, 2 runs (4 atoms): 4 s (96 k-points) and 8 s (420 k-points) on 4 vCPUs (AMD EPYC).", "Our DFT code, r²SCAN single point with band energies, 4 runs (4 atoms, 270 k-points): from 5 s (bands at 20 k-points) to 10 s (bands at 390 k-points) on 4 vCPUs (AMD EPYC), summing to 29 s.", "Our DFT code, HSE06 single point with band energies, 3 runs (4 atoms, 180 k-points): from 54 s (bands at 5 k-points) to 69 s (bands at 10 k-points) on 16 vCPUs (AMD EPYC), summing to 3.0 min.", "Our DFT code, r²SCAN single point with band energies (4 atoms, 200 k-points, bands at 4 k-points): 6 s on 4 vCPUs (AMD EPYC).", "Our DFT code, r²SCAN DFPT Γ-point phonons, permittivity and Born charges with their ground state (4 atoms, 420 k-points, further k-points of its own for the field's response): 32 s on 16 vCPUs (AMD EPYC).", "pydefect, finite-size charge corrections, 9 runs: 2 to 3 s each on 4 vCPUs, summing to 19 s.", "Its runs, timed or not, include those on the perfect crystal, and the semilocal search for the defect's structures."]}}